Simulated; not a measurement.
{"formula": "Ba3Gd4O9", "space_group": "R32", "property": "band gap and magnetic moments under pressure", "method": {"name": "r²SCAN, from cells of slightly less and more volume with the shape and atoms relaxed, at 0 K", "program": "dft", "known_error": "In our tests of r²SCAN on nine mostly stiff crystals without moments, the gap's dE/d ln V was on average 1.0 eV from the measured one and its dE/dP 7 meV per GPa, though a soft crystal's error per GPa can be many times that, and those tests say nothing of a magnet's slopes."}, "notes": ["The remaining notes are on the crystal's structure and ground state.", "The gap in r²SCAN is typically 20 to 30% too narrow, by our tests.", "r²SCAN can choose the wrong magnetic order, or give one to a crystal that really has none."], "caution": "The crystal's structure or ground state is in some doubt; see the notes after the results.", "structure": {"cell": {"a": 6.166, "c": 25.814}, "sites": [["Ba", "3a", 0, 0, 0], ["Ba", "6c", 0, 0, 0.4163], ["Gd", "6c", 0, 0, 0.1557], ["Gd", "6c", 0, 0, 0.2818], ["O", "9d", 0.4266, 0, 0], ["O", "18f", 0.0134, 0.5805, 0.4438]], "relaxed_in": "r²SCAN", "starting_structure": "a calculated one, made by putting other elements into a structure from the Materials Project or the Crystallography Open Database and relaxing it with the learned potential PET-OMat"}, "values": {"gap_slope_with_pressure_meV_per_GPa": 10.4, "gap_slope_with_log_volume_eV": -1.11, "least_direct_gap_slope_with_log_volume_eV": -1.11, "log_moment_slope_with_log_volume": 0.02, "hydrostatic_bulk_modulus_GPa": 106}, "ground_state": {"method": "r²SCAN", "program": "dft", "energy_above_hull_meV_per_atom": 33, "band_gap_eV": 3.54, "magnetic_order": "antiferromagnetic", "kind_of_order_is_decided_in_this_method": false}, "notes_on_the_results": {"notes": ["With 2% less and more volume (steps of 0.02 in ln V), and the shape and atoms relaxed, in the same magnetic order, the pressure changes by +2.22 and −2.04 GPa, which is a bulk modulus of 106 GPa. Each 1% of volume changes a by 0.32% and c by 0.35%.", "The r²SCAN gap changes by +20 meV when squeezed and by −25 meV when stretched, so dE/d ln V is −1.11 eV and dE/dP is 10.4 meV per GPa.", "The gap stays direct, so the least direct gap has nearly the same slope.", "The integral of the spin density's size, which is 1.77 μB per atom, changes by −0.04% when squeezed and by +0.04% when stretched, so d ln m/d ln V is 0.02.", "The remaining notes are on the crystal's structure and ground state.", "The magnetic order is undecided, since the lowest states are too close to rank with confidence.", "The gap depends on the order: in r²SCAN and on the same k-points, another state, with a net moment of 14.0 μB per formula unit, has a gap that is 0.19 eV narrower."]}, "run_times": {"this_property": ["r²SCAN relaxation in a fixed cell, 5 runs (16 atoms, 196 k-points, spin-polarised): from 31 s (1 step) to 70 s (5 steps) on 16 vCPUs (AMD EPYC), summing to 4.7 min.", "r²SCAN single point with band energies, 3 runs (16 atoms, 196 k-points, bands at 32 k-points, spin-polarised): 33 to 39 s each on 16 vCPUs (AMD EPYC), summing to 1.8 min.", "Together these used 1.7 vCPU-hours."]}}